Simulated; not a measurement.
{"formula": "C12H10Br2CdN4S2", "space_group": "C2/c", "property": "relaxed structure and formation energy", "method": {"name": "r²SCAN+rVV10", "program": "dft", "known_error": "On molecular and organic crystals with hydrogen in our tests, none with a Hubbard U, it put 14 formation energies 0.1 eV per atom below their measured enthalpies, and made volumes 5% too small, on average. Its competing phases and elements may have used any of our builds. Put on one zero, their energies agreed within 0.13 meV per atom in nine of ten, but about one magnetic run in fifty ended in another state."}, "notes": ["The hull is built from a list of measured and predicted phases of these elements, in the same method. Most of those were relaxed by a learned potential and then loosely by DFT, which in a few left the potential's cell as it was.", "The formation energy leaves out zero-point energy, which matters with so much hydrogen, and in our tests those of compounds rich in N–H bonds lay 0.06 to 0.19 eV per atom below their measured enthalpies.", "An organic compound can lie far above the hull and still keep, since its bonds change only over high barriers.", "The groups are judged by their atoms' distances, and leave out bonds to metals.", "A label such as C1 counts that element's sites, in the structure's order.", "Our list of phases has no other structure of this formula, so none was compared.", "The gap in r²SCAN+rVV10 is typically 20 to 30% too narrow, by our tests."], "values": {"formation_energy_eV_per_atom": -0.085, "energy_above_hull_meV_per_atom": 236, "cohesive_energy_eV_per_atom": 4.78, "band_gap_eV": 1.48, "gap_is_direct": false, "least_direct_gap_eV": 1.53, "density_g_per_cm3": 2.39, "volume_Å3_per_atom": 12.23, "magnetic_order": "none", "covalent_groups_of_non_metals_per_formula_unit": {"C10H10N2": 1, "CNS": 2}, "dimensions_of_bonding": 1, "is_polar": false, "nearest_neighbours_Å": {"N–H": 1.03, "C–H": 1.08, "C–N": 1.17, "C–C": 1.38, "C–S": 1.64, "Cd–S": 2.64, "H–Br": 2.69}, "neighbours": {"Cd": "2 S at 2.64 Å and 4 Br (2 at 2.79 and 2 at 2.86 Å) [CdS₂Br₄ octahedron, angles 82 to 108°]", "C1 and C2": "3 C at 1.40 to 1.47 Å", "C3 and C4": "1 H at 1.08 Å, 1 N at 1.34 Å and 1 C at 1.38 Å (N–C–C 120°)", "C5 and C6": "1 H at 1.08 Å and 2 C at 1.38 to 1.40 Å (C–C–C 119 to 120°)", "C7": "1 N at 1.17 Å and 1 S at 1.64 Å (N–C–S 179°)", "N1 and N2": "1 H at 1.03 to 1.04 Å and 2 C at 1.34 Å (C–N–C 123°)", "N3": "1 C at 1.17 Å", "H1": "1 N at 1.04 Å, facing 2 N at 2.09 Å (N–H···N 131°)", "H2": "1 N at 1.03 Å, facing 2 Br at 2.69 Å (N–H···Br 134°)", "H3, H4, H5 and H6": "1 C at 1.08 Å", "S": "1 C at 1.64 Å and 1 Cd at 2.64 Å (C–S–Cd 101°)", "Br": "1 H at 2.69 Å (bonded to another atom) and 2 Cd at 2.79 and 2.86 Å (Cd–Br–Cd 91°)"}, "lowest_mixture_of_other_formulas": [{"formula": "NH4Br", "space_group": "P-43m", "share_of_atoms": 0.387, "formation_energy_eV_per_atom": -0.6, "structure_is_from": "the Materials Project"}, {"formula": "C", "share_of_atoms": 0.381}, {"formula": "(NH4)2S5", "space_group": "P2_1/c", "share_of_atoms": 0.097, "formation_energy_eV_per_atom": -0.3, "structure_is_from": "the Materials Project"}, {"formula": "CdS", "space_group": "P6_3mc", "share_of_atoms": 0.065, "formation_energy_eV_per_atom": -0.786, "structure_is_from": "the Materials Project"}, {"formula": "N2", "space_group": "P4_2/mnm", "share_of_atoms": 0.039, "formation_energy_eV_per_atom": -0.047, "structure_is_from": "the Materials Project"}, {"formula": "C3H6N6", "space_group": "P2_1/c", "share_of_atoms": 0.032, "formation_energy_eV_per_atom": -0.23}], "energy_above_that_mixture_meV_per_atom": 236}, "structure": {"cell": {"a": 11.811, "b": 18.169, "c": 7.158, "beta": 99.22}, "sites": [["Cd", "4e", 0, 0.0511, 0.25], ["C", "4e", 0, 0.5498, 0.25], ["C", "4e", 0, 0.6309, 0.25], ["C", "8f", 0.097, 0.4345, 0.2298], ["C", "8f", 0.0999, 0.2541, 0.7999], ["C", "8f", 0.099, 0.4896, 0.7279], ["C", "8f", 0.1023, 0.3298, 0.8001], ["C", "8f", 0.1411, 0.2124, 0.3209], ["N", "4e", 0, 0.3992, 0.25], ["N", "4e", 0, 0.781, 0.25], ["N", "8f", 0.1317, 0.267, 0.2325], ["H", "4e", 0, 0.3422, 0.25], ["H", "4e", 0, 0.8375, 0.25], ["H", "8f", 0.1698, 0.4001, 0.2156], ["H", "8f", 0.1753, 0.2202, 0.8366], ["H", "8f", 0.1778, 0.4624, 0.7074], ["H", "8f", 0.1835, 0.3573, 0.8439], ["S", "8f", 0.1568, 0.1361, 0.4459], ["Br", "8f", 0.1319, 0.0595, 0.948]], "relaxed_in": "r²SCAN+rVV10", "before_relaxation": {"source": "a measured one from the Crystallography Open Database", "space_group": "C2/c", "cell": {"a": 11.893, "b": 18.214, "c": 7.335, "beta": 98.32}, "sites": [["Cd", "4e", 0, 0.0517, 0.25], ["C", "4e", 0, 0.5524, 0.25], ["C", "4e", 0, 0.6335, 0.25], ["C", "8f", 0.0972, 0.4376, 0.2366], ["C", "8f", 0.0975, 0.2523, 0.8021], ["C", "8f", 0.0991, 0.4872, 0.7356], ["C", "8f", 0.0997, 0.3272, 0.8041], ["C", "8f", 0.1404, 0.2136, 0.3215], ["N", "4e", 0, 0.4023, 0.25], ["N", "4e", 0, 0.7828, 0.25], ["N", "8f", 0.1323, 0.2685, 0.2424], ["H", "4e", 0, 0.3551, 0.25], ["H", "4e", 0, 0.83, 0.25], ["H", "8f", 0.1632, 0.4111, 0.228], ["H", "8f", 0.164, 0.2259, 0.837], ["H", "8f", 0.1663, 0.4625, 0.7253], ["H", "8f", 0.1676, 0.3519, 0.8416], ["S", "8f", 0.1548, 0.1352, 0.4357], ["Br", "8f", 0.1296, 0.0583, 0.945]]}}, "measured": ["Measured at an unlisted temperature: a = 11.893 Å, b = 18.214 Å, c = 7.335 Å and β = 98.32° (Jia et al., CrystEngComm, 2012; COD 7208712). The relaxed volume is 3.6% smaller. In the measured cell, the relaxed fractional coordinates put every atom but H within 0.08 Å of its measured place, and every H within 0.24 Å. A measured place of H is often rough, above all where it was found with X-rays, which hardly see H and put it too near the atom that it is bonded to."], "notes_on_the_results": {"notes": ["DFT reaches this structure both by itself and after a learned potential has taken the relaxation's first steps. No distortion of lower symmetry was looked for, except any that an order of spins or orbitals brings, so the crystal may be unstable against one.", "Through its 2 S and 4 Br, Cd shares edges with 2 Cd. That count leaves out C and N.", "The strongest bonds, judged by their lengths, form chains and separate C₁₀H₁₀N₂ groups, and the shortest contact between those is N–H at 2.09 Å. Between atoms other than H it is N–N at 2.87 Å.", "The formation energy is relative to hcp Cd, graphite, N₂ molecules, H₂ molecules, orthorhombic S₈ and solid Br₂.", "No moments survive from a start with parallel spins.", "The band gap is indirect, from Γ to a point near k = (0.8, 0, −0.39). The least direct gap lies at a point near k = (0.4, 0, −0.28). Here k is in the reciprocal axes of the conventional cell."]}, "run_times": {"relaxation_and_ground_state": ["The learned potential PET-MAD, first guess at the structure, which DFT may not use (62 atoms): 25 s on 4 vCPUs (Intel Xeon).", "r²SCAN+rVV10 single point, 2 runs (62 atoms, 12 k-points, spin-polarised): 14 to 16 s each on 16 vCPUs (AMD EPYC).", "r²SCAN+rVV10 relaxation, 4 runs (62 atoms): from 20 s (12 k-points, 6 steps) to 33 s (60 k-points, 2 steps) on 16 vCPUs (AMD EPYC), summing to 1.8 min.", "r²SCAN+rVV10 single point with band energies, 2 runs (62 atoms, 16 k-points): 23 s (bands at 42 k-points) and 29 s (bands at 61 k-points) on 16 vCPUs (AMD EPYC).", "Together these used 52 vCPU-minutes."]}}